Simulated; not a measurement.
{"formula": "VNi3Ir", "space_group": "Cm", "property": "Bader charges", "method": {"name": "r²SCAN, with Bader's analysis of the density", "program": "our DFT code", "known_error": "In our tests on over 100 crystals, our DFT code's and VASP's mean charges of an element differed by 0.01 e in the median, and by about 0.3 e at most, in perchlorates, where our DFT code's match a calculation with all the electrons."}, "notes": ["A Bader charge is not an oxidation state: in a salt it's usually smaller, and in an alloy it also counts how the atoms share the space.", "Our own script averages the atoms' charges, and gives any maximum of the density on a bond between two like atoms of a non-metal or metalloid to those atoms.", "Electrons between the atoms, as in an electride, count as an atom's unless the density has a maximum there.", "The values leave out spin–orbit coupling.", "The remaining notes are on the crystal's structure and ground state.", "r²SCAN can give a metal moments that are too large, or that the real one lacks, and can choose the wrong order."], "values": {"mean_charges_e": {"V": 1.23, "Ni": -0.11, "Ir": -0.91}, "mean_basin_volumes_Å3": {"V": 8.9, "Ni": 10.9, "Ir": 17.1}}, "structure": {"cell": {"a": 8.013, "b": 3.59, "c": 5.657, "beta": 133.85}, "sites": [["V", "2a", 0, 0, 0], ["Ni", "2a", 0.1911, 0, 0.5831], ["Ni", "2a", 0.4017, 0, 0.208], ["Ni", "2a", 0.7966, 0, 0.4], ["Ir", "2a", 0.5979, 0, 0.8036]], "relaxed_in": "r²SCAN", "starting_structure": "a calculated one from the Alexandria database"}, "ground_state": {"method": "r²SCAN", "program": "our DFT code", "energy_above_hull_meV_per_atom": 56, "magnetic_order": "ferromagnetic"}, "run_times": {"this_property": ["Our DFT code, r²SCAN single point with Bader charges (5 atoms, 1,568 k-points, spin-polarised): 65 s on 16 vCPUs (AMD EPYC)."]}}